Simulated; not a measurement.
{"material": "Hf0.5Zr0.5O2 with Y on 6.25% of the cation sites and compensating vacancies on 1.56% of the O sites, as a (001) film at -2% biaxial strain", "wanted": "its permittivity, stiffness and piezoelectric constants", "series": ["Hf0.5Zr0.5O2 with 2 X on cation sites and 1 anion vacancy, in a cell of 32 formula units, as a (001) film at -2% strain: the element X changes", "Hf0.5Zr0.5O2 with 2 Y on cation sites and 1 anion vacancy, in a cell of 32 formula units, as a (001) film: the strain changes", "Fluorite oxides with 2 Y on cation sites and 1 anion vacancy, in a cell of 32 formula units, as a (001) film at -2% strain: the host changes", "Hf0.5Zr0.5O2 with 2n Y on cation sites and n anion vacancies, in a cell of 32 formula units, as a (001) film at -2% strain: the number n changes"], "method": "Plane-wave PAW DFT in our DFT code, at 0 K, in a neutral periodic cell of 32 formula units, Hf15Zr15Y2O63, with a smooth cutoff centred at 570 eV (510 in HSE06). Structures were searched with the learned potential PET-MAD, and relaxed on the forces of r²SCAN+rVV10. The cations are in one fixed quasi-random arrangement. Vacancies and guest anions are on the lowest sites that a search of each stress-free phase found. The search for the tetragonal phase leans against forms in which Hf and Zr lose their eighth bond, so such a form can lie lower. The film is a bulk cell with no surfaces, whose plane is held at this strain from the same composition's stress-free polar phase (positive is tensile). It can stretch and shear out of that plane. The other phases are clamped to that plane, each in the lowest of the orientations that fit it best. One that wasn't found may last in an orientation that fits less well. Values in r²SCAN, PBEsol and LDA are each relaxed again in that functional, on its own lattice. Gaps are between the last filled and the first empty level on four k-points that include Γ, after a search for lower electronic states, and HSE06's are on the r²SCAN+rVV10 structures. Optical permittivities and Born charges are by perturbation theory, on k-points that our DFT code refines. The ions' harmonic response, the stiffness and the Berry phases are by finite differences on the k-point (¼, ¼, ¼).", "definitions": "Permittivities are relative and at fixed strain, stiffnesses are at fixed field, and piezoelectric constants are the proper ones. All are those of one domain, with no part from moving walls, hopping defects or a change of phase. Axes 1, 2 and 3 are x, y and z, which lie along or near each cell's a, b and c. In the polar phase a is the long axis, and c points along the polarisation as counted from the fluorite structure. The tetragonal phase has a cell like the fluorite's, and its fourfold axis is that of its largest shift, which is usually a. d33f is along the normal of the film, with the plane across it clamped. A mean is a third of the trace. Stiffnesses are the slopes of the stress in the strained state, and C13 is that of σ3. The effective polar frequency is that at which one vibration with all the Born charges' strength would give the ions' part of the permittivity. The shifts are means along axis 3, for a field or a strain along it, and linearity is tested only there. Coordinations are Hoppe's effective ones.", "known_errors": ["Mean errors of r²SCAN+rVV10 against measurements at room temperature, with marks that were set beforehand: monoclinic and polar fluorites' static permittivity, 17% on 4 values (mark 25%); bulk yttria-stabilised zirconia's static permittivity, 21% on 4 values (mark 20%) and 44% on 1 change with doping, which misses; doped tetragonal and cubic films' static permittivity, 41% on 6 values (mark 25%), which misses; yttria-stabilised zirconia's optical permittivity, 9% on 1 value (mark 10%).", "For HfO2 and its alloys alone, the sizes were off by these amounts: static permittivity −31 to +145% (8 values).", "For ZrO2 and its alloys alone, the sizes were off by these amounts: static permittivity −11 to +27% (6 values); optical permittivity +9% (1 value).", "Laboratories differ by up to about half on these permittivities. Stiffnesses, piezoelectric constants, strained films and uncompensated vacancies weren't checked against measurements.", "Against denser k-meshes, in one or two doped cells, the semilocal permittivities, stiffnesses and e33 moved by 0.2% at most, and the shears' e by under 2%, but the one k-point splits tetragonal HfO2's two equal principal values by up to 6%.", "In 16 polar cells VASP, along our DFT code's patterns of shifts, differed on average by 2.9% in the ions' part of ε33, 3.7% in e33 and 0.6% in C33.", "In 3 doped hafnias, the standard deviation between two or three quasi-random arrangements was 0 to 2% in the monoclinic phase's mean static permittivity, 1 to 5% in the polar one's, 18 to 39% in the tetragonal one's and 7 to 43% in e33.", "In 5 doped zirconias, the standard deviation between two or three quasi-random arrangements was 0 to 1% in the monoclinic phase's mean static permittivity, 1 to 10% in the polar one's, 2 to 7% in the tetragonal one's and 3 to 32% in e33."], "phases": {"polar orthorhombic (Pca2₁)": {"mean_static_permittivity": {"r²SCAN+rVV10": 21.6, "r²SCAN": 22.0, "PBEsol": 22.8, "LDA": 21.9}, "static_permittivity_normal_to_the_film": {"r²SCAN+rVV10": 24.2, "r²SCAN": 24.6, "PBEsol": 25.1, "LDA": 24.3}, "static_permittivity_11_22_33": {"r²SCAN+rVV10": [18.6, 21.9, 24.2], "r²SCAN": [19.0, 22.5, 24.6], "PBEsol": [19.7, 23.6, 25.1], "LDA": [18.7, 22.6, 24.3]}, "mean_optical_permittivity": {"r²SCAN+rVV10": 4.83, "r²SCAN": 4.81, "PBEsol": 5.25, "LDA": 5.26}, "e33_C_per_m2": {"r²SCAN+rVV10": -0.91, "r²SCAN": -0.68, "PBEsol": -0.79, "LDA": -1.05}, "e31_C_per_m2": {"r²SCAN+rVV10": -0.58, "r²SCAN": -0.68, "PBEsol": -0.51, "LDA": -0.28}, "e32_C_per_m2": {"r²SCAN+rVV10": -1.7, "r²SCAN": -1.6, "PBEsol": -1.58, "LDA": -1.65}, "e15_C_per_m2": {"r²SCAN+rVV10": 0.01, "r²SCAN": -0.02, "PBEsol": 0.02, "LDA": 0.08}, "e24_C_per_m2": {"r²SCAN+rVV10": 0.78, "r²SCAN": 0.78, "PBEsol": 0.83, "LDA": 0.87}, "d33f_pm_per_V": {"r²SCAN+rVV10": -2.25, "r²SCAN": -1.68, "PBEsol": -2.04, "LDA": -2.56}, "C11_C22_C33_GPa": {"r²SCAN+rVV10": [437, 392, 412], "r²SCAN": [425, 395, 415], "PBEsol": [419, 379, 400], "LDA": [445, 396, 417]}, "C23_C13_C12_GPa": {"r²SCAN+rVV10": [146, 142, 198], "r²SCAN": [146, 136, 191], "PBEsol": [145, 140, 193], "LDA": [153, 156, 211]}, "C44_C55_C66_GPa": {"r²SCAN+rVV10": [90, 92, 135], "r²SCAN": [89, 88, 131], "PBEsol": [83, 86, 128], "LDA": [87, 92, 135]}, "gap_eV": {"r²SCAN+rVV10": 3.8, "r²SCAN": 3.88, "PBEsol": 3.4, "LDA": 3.35, "HSE06": 4.91}, "lattice_constants_A": {"r²SCAN+rVV10": [5.157, 4.954, 5.161], "r²SCAN": [5.172, 4.965, 5.174], "PBEsol": [5.148, 4.949, 5.156], "LDA": [5.103, 4.912, 5.117]}, "what_explains_them_in_r²SCAN+rVV10": {"angles_deg": [89.6, 90.0, 90.0], "volume_per_cation_site_A3": 32.96, "density_g_per_cm3": 8.236, "by_element": {"Y": {"coordination": 6.4, "bond_A": 2.24, "bader_charge_e": 2.23, "mean_born_charge_e": 4.0, "shift_against_O_pm_per_MV_per_cm": 1.07, "shift_against_O_pm_per_percent_of_strain": -1.44}, "Hf": {"coordination": 6.7, "bond_A": 2.116, "bader_charge_e": 2.72, "mean_born_charge_e": 5.22, "shift_against_O_pm_per_MV_per_cm": 0.77, "shift_against_O_pm_per_percent_of_strain": -0.81}, "Zr": {"coordination": 6.7, "bond_A": 2.127, "bader_charge_e": 2.68, "mean_born_charge_e": 5.3, "shift_against_O_pm_per_MV_per_cm": 0.8, "shift_against_O_pm_per_percent_of_strain": -0.77}, "O": {"coordination": 3.4, "bond_A": 2.124, "bader_charge_e": -1.36, "mean_born_charge_e": -2.63}}, "mean_stress_in_the_plane_GPa": -9.7, "anions'_mean_polar_shift_A": 0.284, "vacancies'_and_guest_anions'_sites": [{"what": "anion vacancy", "bonded_sites": ["Hf", "Y", "Zr"], "nearest_dopant_A": 2.0}], "effective_polar_frequency_per_cm": 320, "ions'_part_of_the_permittivity_33": {"linear": 19.4, "between fields of ±1 MV/cm": 19.4}, "with_the_ions_clamped": {"e33_C_per_m2": 0.64, "C33_GPa": 449}, "ions'_part_of_e33_C_per_m2": {"linear": -1.55, "between strains of ±0.5%": -1.55}}}, "tetragonal (P4₂/nmc)": {"orientation": "It has its fourfold axis in the film's plane.", "mean_static_permittivity": {"r²SCAN+rVV10": 36.1, "r²SCAN": 40.3, "PBEsol": 38.5, "LDA": 33.6}, "static_permittivity_normal_to_the_film": {"r²SCAN+rVV10": 44.6, "r²SCAN": 51.2, "PBEsol": 47.3, "LDA": 39.0}, "static_permittivity's_principal_values": {"r²SCAN+rVV10": [20.7, 41.5, 46.0], "r²SCAN": [20.6, 46.6, 53.7], "PBEsol": [22.2, 44.3, 49.1], "LDA": [22.6, 37.6, 40.6]}, "mean_optical_permittivity": {"r²SCAN+rVV10": 4.89, "r²SCAN": 4.86, "PBEsol": 5.33, "LDA": 5.34}, "gap_eV": {"r²SCAN+rVV10": 4.54, "r²SCAN": 4.57, "PBEsol": 4.02, "LDA": 3.99, "HSE06": 5.7}, "lattice_constants_A": {"r²SCAN+rVV10": [5.157, 4.954, 5.13], "r²SCAN": [5.172, 4.965, 5.141], "PBEsol": [5.148, 4.949, 5.117], "LDA": [5.103, 4.912, 5.074]}, "share_of_Hf_and_Zr_with_eight_bonds_of_those_that_vacancies_allow": {"r²SCAN+rVV10": 0.99, "r²SCAN": 0.95, "PBEsol": 0.99, "LDA": 0.99}, "what_explains_them_in_r²SCAN+rVV10": {"angles_deg": [90.4, 89.8, 90.0], "volume_per_cation_site_A3": 32.76, "density_g_per_cm3": 8.286, "by_element": {"Y": {"coordination": 7.8, "bond_A": 2.301, "bader_charge_e": 2.26, "mean_born_charge_e": 3.99, "shift_against_O_pm_per_MV_per_cm": 1.29}, "Hf": {"coordination": 6.7, "bond_A": 2.127, "bader_charge_e": 2.73, "mean_born_charge_e": 5.29, "shift_against_O_pm_per_MV_per_cm": 1.56}, "Zr": {"coordination": 7.0, "bond_A": 2.154, "bader_charge_e": 2.7, "mean_born_charge_e": 5.41, "shift_against_O_pm_per_MV_per_cm": 1.48}, "O": {"coordination": 3.5, "bond_A": 2.15, "bader_charge_e": -1.36, "mean_born_charge_e": -2.67}}, "mean_stress_in_the_plane_GPa": -6.9, "anions'_mean_tetragonal_shift_along_a_b_c_A": [0.2, 0.01, 0.07], "vacancies'_and_guest_anions'_sites": [{"what": "anion vacancy", "bonded_sites": ["Hf", "Hf", "Zr", "Zr"], "nearest_dopant_A": 4.0}], "effective_polar_frequency_per_cm": 235, "ions'_part_of_the_permittivity_33": {"linear": 39.6, "between fields of ±1 MV/cm": 39.9}}}, "monoclinic (P2₁/c)": {"orientation": "It has its long axis (when stress-free) along the film's normal and its twofold axis in the film's plane.", "mean_static_permittivity": {"r²SCAN+rVV10": 17.3, "r²SCAN": 17.6, "PBEsol": 18.1, "LDA": 17.3}, "static_permittivity_normal_to_the_film": {"r²SCAN+rVV10": 15.2, "r²SCAN": 15.5, "PBEsol": 15.8, "LDA": 15.0}, "static_permittivity's_principal_values": {"r²SCAN+rVV10": [14.9, 18.1, 18.8], "r²SCAN": [15.1, 18.5, 19.2], "PBEsol": [15.5, 18.9, 19.8], "LDA": [14.8, 18.0, 19.0]}, "mean_optical_permittivity": {"r²SCAN+rVV10": 4.68, "r²SCAN": 4.64, "PBEsol": 5.07, "LDA": 5.08}, "gap_eV": {"r²SCAN+rVV10": 4.14, "r²SCAN": 4.21, "PBEsol": 3.7, "LDA": 3.64, "HSE06": 5.27}, "lattice_constants_A": {"r²SCAN+rVV10": [5.157, 4.954, 5.384], "r²SCAN": [5.172, 4.965, 5.411], "PBEsol": [5.148, 4.949, 5.388], "LDA": [5.103, 4.912, 5.339]}, "what_explains_them_in_r²SCAN+rVV10": {"angles_deg": [97.9, 90.1, 90.0], "volume_per_cation_site_A3": 34.06, "density_g_per_cm3": 7.97, "by_element": {"Y": {"coordination": 6.7, "bond_A": 2.243, "bader_charge_e": 2.23, "mean_born_charge_e": 3.93, "shift_against_O_pm_per_MV_per_cm": 0.43}, "Hf": {"coordination": 6.5, "bond_A": 2.104, "bader_charge_e": 2.71, "mean_born_charge_e": 5.15, "shift_against_O_pm_per_MV_per_cm": 0.41}, "Zr": {"coordination": 6.5, "bond_A": 2.118, "bader_charge_e": 2.67, "mean_born_charge_e": 5.23, "shift_against_O_pm_per_MV_per_cm": 0.43}, "O": {"coordination": 3.4, "bond_A": 2.117, "bader_charge_e": -1.35, "mean_born_charge_e": -2.6}}, "mean_stress_in_the_plane_GPa": -9.9, "vacancies'_and_guest_anions'_sites": [{"what": "anion vacancy", "bonded_sites": ["Hf", "Hf", "Zr"], "nearest_dopant_A": 3.4}], "effective_polar_frequency_per_cm": 363, "ions'_part_of_the_permittivity_33": {"linear": 10.7, "between fields of ±1 MV/cm": 10.7}}}}, "changes": {"from": "Hf0.5Zr0.5O2 with Y on 6.25% of the cation sites and compensating vacancies on 1.56% of the O sites, as a (001) film at 0% biaxial strain", "the polar phase's static permittivity normal to the film": {"r²SCAN+rVV10": -0.4, "r²SCAN": -0.7, "PBEsol": -0.4, "LDA": 0.1, "methods_agree_on_the_sign": "too close to tell"}, "the polar phase's e33, in C/m²": {"r²SCAN+rVV10": 0.51, "r²SCAN": 0.57, "PBEsol": 0.53, "LDA": 0.46, "methods_agree_on_the_sign": "yes"}, "the polar phase's d33 with its plane clamped, in pm/V": {"r²SCAN+rVV10": 1.52, "r²SCAN": 1.61, "PBEsol": 1.58, "LDA": 1.46, "methods_agree_on_the_sign": "yes"}, "the tetragonal phase's static permittivity normal to the film, with its fourfold axis in the film's plane": {"r²SCAN+rVV10": 0.9, "PBEsol": 5.0, "LDA": 0.3, "methods_agree_on_the_sign": "no", "note": "In at least one method the other case's tetragonal cell is far from its pure phase."}, "the monoclinic phase's static permittivity normal to the film, with its long axis (when stress-free) along the film's normal and its twofold axis in the film's plane": {"r²SCAN+rVV10": -0.3, "r²SCAN": -0.5, "PBEsol": -0.4, "LDA": -0.3, "methods_agree_on_the_sign": "yes"}}, "r²SCAN+rVV10_structure_of_the_polar_phase": {"cell_A": [[10.314, 0.0, 0.0], [0.0, 9.908, 0.0], [0.007, 0.069, 10.322]], "fractional_positions": {"Y": "0.9875 0.9951 0.9959; 0.7636 0.4887 0.7410", "Hf": "0.9837 0.9890 0.5017; 0.0194 0.7600 0.2505; 0.9850 0.4885 0.4966; 0.0155 0.2597 0.7498; 0.7346 0.7593 0.4970; 0.7342 0.2562 0.4988; 0.4985 0.7638 0.7405; 0.5148 0.7597 0.2485; 0.4860 0.4891 0.0035; 0.4863 0.4870 0.5033; 0.5172 0.2572 0.7525; 0.2665 0.9902 0.2480; 0.2340 0.7584 0.0004; 0.2317 0.7585 0.4976; 0.2328 0.2624 0.0040", "Zr": "0.0174 0.7565 0.7498; 0.9845 0.4900 0.9999; 0.0184 0.2597 0.2506; 0.7640 0.9861 0.7464; 0.7686 0.9929 0.2547; 0.7399 0.7669 0.0173; 0.7670 0.4908 0.2520; 0.7349 0.2597 0.0029; 0.4841 0.9916 0.9963; 0.4835 0.9930 0.4969; 0.5160 0.2596 0.2508; 0.2595 0.9929 0.7497; 0.2688 0.4878 0.7511; 0.2684 0.4916 0.2521; 0.2335 0.2581 0.5005", "O": "0.8601 0.8459 0.8724; 0.8794 0.8466 0.6236; 0.8724 0.8509 0.3777; 0.8787 0.8498 0.1339; 0.9306 0.5930 0.8224; 0.8207 0.5875 0.5498; 0.9394 0.5853 0.3112; 0.8111 0.5854 0.0605; 0.8746 0.3426 0.8767; 0.8824 0.3489 0.6212; 0.8689 0.3521 0.3756; 0.8818 0.3569 0.1271; 0.9320 0.0835 0.7965; 0.8112 0.0804 0.5605; 0.9369 0.0881 0.3224; 0.8111 0.0926 0.0787; 0.6172 0.8600 0.8710; 0.6263 0.8901 0.6233; 0.6175 0.8927 0.3751; 0.6298 0.9014 0.1268; 0.5826 0.6458 0.5939; 0.6858 0.6645 0.3166; 0.5694 0.6595 0.0711; 0.6168 0.3929 0.8777; 0.6267 0.3827 0.6201; 0.6202 0.3973 0.3761; 0.6310 0.3962 0.1271; 0.6784 0.1491 0.8276; 0.5666 0.1548 0.5737; 0.6826 0.1612 0.3226; 0.5612 0.1623 0.0687; 0.3638 0.8534 0.8716; 0.3762 0.8543 0.6191; 0.3673 0.8518 0.3711; 0.3842 0.8531 0.1212; 0.4512 0.5887 0.8233; 0.3258 0.5939 0.5739; 0.4380 0.5906 0.3254; 0.3198 0.5900 0.0700; 0.3705 0.3523 0.8759; 0.3825 0.3515 0.6263; 0.3717 0.3545 0.3778; 0.3807 0.3533 0.1263; 0.4341 0.0832 0.8136; 0.3145 0.0880 0.5676; 0.4352 0.0869 0.3166; 0.3159 0.0868 0.0655; 0.1213 0.8873 0.8690; 0.1303 0.8946 0.6212; 0.1193 0.8974 0.3751; 0.1382 0.8900 0.1286; 0.1894 0.6558 0.8202; 0.0703 0.6565 0.5685; 0.1861 0.6610 0.3211; 0.0645 0.6633 0.0675; 0.1207 0.3958 0.8756; 0.1323 0.3961 0.6266; 0.1211 0.3965 0.3756; 0.1341 0.4034 0.1264; 0.1802 0.1590 0.8265; 0.0656 0.1603 0.5686; 0.1883 0.1612 0.3188; 0.0707 0.1720 0.0766"}}, "run_times": ["one phase's search with PET-MAD, and its r²SCAN+rVV10 relaxations in our DFT code, 3 runs (95 atoms): 742 to 1,183 s each on 4 vCPUs (AMD EPYC).", "one phase's search with PET-MAD, and its r²SCAN+rVV10 relaxations in our DFT code, 3 runs (95 atoms): 990 to 1,375 s each on 8 vCPUs (AMD EPYC).", "one phase's r²SCAN+rVV10 relaxations in our DFT code as a clamped film, with starts and steps from PET-MAD, 3 runs (95 atoms): 122 to 373 s each on 8 vCPUs (AMD EPYC).", "r²SCAN+rVV10 relaxations and responses to fields and strains, for 3 phases, in our DFT code (95 atoms): 3,690 s on 16 vCPUs (Intel Xeon 6975P-C).", "the phases relaxed again in r²SCAN, in our DFT code, with steps from PET-MAD (95 atoms): 186 s on 8 vCPUs (AMD EPYC).", "r²SCAN relaxations and responses to fields and strains, for 3 phases, in our DFT code (95 atoms): 2,153 s on 16 vCPUs (Intel Xeon).", "the phases relaxed again in PBEsol, in our DFT code, with steps from PET-MAD (95 atoms): 126 s on 8 vCPUs (AMD EPYC).", "PBEsol relaxations and responses to fields and strains, for 3 phases, in our DFT code (95 atoms): 2,444 s on 16 vCPUs (Intel Xeon).", "the phases relaxed again in LDA, in our DFT code, with steps from PET-MAD (95 atoms): 140 s on 8 vCPUs (AMD EPYC).", "LDA relaxations and responses to fields and strains, for 3 phases, in our DFT code (95 atoms): 1,157 s on 16 vCPUs (AMD EPYC).", "HSE06 single points in our DFT code, with a search for lower electronic states (95 atoms): 3,090 s on 16 vCPUs (Intel Xeon)."]}